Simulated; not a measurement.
{"formula": "Ba2Lu2O5", "space_group": "P4/mmm", "property": "infrared spectrum", "method": {"name": "r²SCAN, from the harmonic vibrations at Γ and the Born charges", "program": "dft", "known_error": "In our tests of r²SCAN on 200 measured infrared and Raman lines of 41 crystals, half of the frequencies were within 1.6% and nine in ten within 7%, soft ones worst, but no intensity was compared with a measurement."}, "notes": ["By symmetry, the optical modes are 2A1g + B1g + 3Eg, seen in Raman spectra alone; 4A2u + 5Eu, seen in infrared spectra alone; and B2u, seen in neither.", "Only a few kinds of bond are examined in naming a mode's motion, so it may also stretch others.", "The lines are at their harmonic, transverse frequencies, and a negative one is imaginary. Stability away from Γ wasn't calculated. Intensities are areas, averaged over directions and for a mole of the formula as it's written. A relative one has the largest as 100, and is null where symmetry forbids the line. Brackets give the direction of the field that is absorbed. Only the main shares of the kinetic energy are given.", "The remaining notes are on the crystal's structure and ground state.", "The gap in r²SCAN is typically 20 to 30% too narrow, by our tests."], "caution": "Some of these results are doubtful; see the notes after them.", "structure": {"cell": {"a": 4.307, "c": 8.331}, "sites": [["Ba", "1a", 0, 0, 0], ["Ba", "1b", 0, 0, 0.5], ["Lu", "2h", 0.5, 0.5, 0.2465], ["O", "1c", 0.5, 0.5, 0], ["O", "4i", 0, 0.5, 0.2869]], "relaxed_in": "r²SCAN", "starting_structure": "a calculated one from the Open Quantum Materials Database"}, "values": {"infrared_active_lines": 9, "strongest_line_cm-1": 232, "its_intensity_km_per_mol": 2498, "total_intensity_km_per_mol": 6776, "highest_polar_longitudinal_frequency_cm-1": 767, "lines": [{"frequency_cm-1": -12, "symmetry": "A2u (∥ c)", "relative_intensity": 15, "raman_active": false, "kinetic_energy": "Ba 67%, O 20%"}, {"frequency_cm-1": 54, "symmetry": "Eu (⊥ c)", "relative_intensity": 12, "raman_active": false, "kinetic_energy": "Ba 85%"}, {"frequency_cm-1": 86, "symmetry": "Eg", "relative_intensity": null, "raman_active": true, "kinetic_energy": "Lu 87%"}, {"frequency_cm-1": 100, "symmetry": "B2u", "relative_intensity": null, "raman_active": false, "kinetic_energy": "O 100%"}, {"frequency_cm-1": 116, "symmetry": "Eu (⊥ c)", "relative_intensity": 5, "raman_active": false, "kinetic_energy": "Ba 69%, Lu 22%"}, {"frequency_cm-1": 138, "symmetry": "A2u (∥ c)", "relative_intensity": 0, "raman_active": false, "kinetic_energy": "Ba 82%, Lu 17%"}, {"frequency_cm-1": 168, "symmetry": "A1g", "relative_intensity": null, "raman_active": true, "kinetic_energy": "Lu 89%"}, {"frequency_cm-1": 187, "symmetry": "Eu (⊥ c)", "relative_intensity": 3, "raman_active": false, "kinetic_energy": "O 88%"}, {"frequency_cm-1": 202, "symmetry": "B1g", "relative_intensity": null, "raman_active": true, "kinetic_energy": "O 100%"}, {"frequency_cm-1": 232, "symmetry": "Eu (⊥ c)", "relative_intensity": 100, "raman_active": false, "kinetic_energy": "O 85%"}, {"frequency_cm-1": 238, "symmetry": "A2u (∥ c)", "relative_intensity": 36, "raman_active": false, "kinetic_energy": "O 70%, Lu 18%"}, {"frequency_cm-1": 248, "symmetry": "Eg", "relative_intensity": null, "raman_active": true, "kinetic_energy": "O 90%"}, {"frequency_cm-1": 373, "symmetry": "A1g", "relative_intensity": null, "raman_active": true, "kinetic_energy": "O 89%"}, {"frequency_cm-1": 468, "symmetry": "Eg", "relative_intensity": null, "raman_active": true, "kinetic_energy": "O 97%", "motion": "stretches Lu–O"}, {"frequency_cm-1": 470, "symmetry": "Eu (⊥ c)", "relative_intensity": 74, "raman_active": false, "kinetic_energy": "O 97%", "motion": "stretches Lu–O"}, {"frequency_cm-1": 724, "symmetry": "A2u (∥ c)", "relative_intensity": 26, "raman_active": false, "kinetic_energy": "O 97%", "motion": "stretches Lu–O"}]}, "ground_state": {"method": "r²SCAN", "program": "dft", "energy_above_hull_meV_per_atom": 68, "magnetic_order": "none"}, "notes_on_the_results": {"notes": ["The Born charges, as means over directions and each element's atoms, are 2.69 for Ba, 3.50 for Lu and −2.48 for O. A line's dipole needn't follow from the mean Born charges, since their principal values run from −3.50 to −1.68 for O.", "The lowest vibration at Γ, at 12i cm⁻¹, is too near zero to tell whether the crystal would distort.", "The remaining notes are on the crystal's structure and ground state.", "Another structure of this formula, one built by analogy in space group Pbam, lies 38 meV per atom below the crystal."]}, "run_times": {"this_property": ["r²SCAN DFPT Γ-point phonons, permittivity and Born charges with their ground state (9 atoms, 100 k-points, further k-points of its own for the field's response): 25 s on 16 vCPUs (AMD EPYC)."]}}